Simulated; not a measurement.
{"material": "Si₀.₆₂₅Ge₀.₃₇₅/Si₀.₀₆₂₅Ge₀.₉₃₇₅ on Ge(001)", "family": "junctions of silicon, germanium and tin", "design": {"substrate": "Ge", "face": "001", "first": "Si0.625Ge0.375", "second": "Si0.0625Ge0.9375"}, "junction": "Si₀.₆₂₅Ge₀.₃₇₅/Si₀.₀₆₂₅Ge₀.₉₃₇₅ on Ge(001)", "substrate": "Ge", "face": "001", "method": "VASP. Each layer is strained to the substrate's lattice and relaxed in r²SCAN+rVV10. Its band edges are HSE06's, plus the shift that spin–orbit coupling gives the valence edge in r²SCAN. A superlattice of the two, relaxed in r²SCAN, lines them up. An alloy's conduction edge is the centre of its lowest unfolded valley. Its valence edge comes from the centre of its cell's three top levels, split again by the standard three-band formula, with its parents' calculated splitting under this strain and the cell's own strength of spin–orbit coupling.", "check_against_measurements": {"summary": "Against 19 measured junctions on (001), the barrier for holes missed by 0.10 eV on average, which passed narrowly. Most were measured by only one laboratory each, 17 have pure silicon as one side, and only three differ in tin, by up to 10%. The four barriers for electrons all join silicon to alloys with at most 35% germanium, so those in germanium-rich or tin alloys are unchecked, as are junctions of germanium with its tin alloys, the (110) face and the gaps.", "properties": {"barrier for holes": {"bar": "met", "least_change_taken_as_resolved": "0.2 eV"}, "barrier for electrons": {"bar": "missed, with only four measured junctions against the six needed, though those were 0.05 eV off on average", "least_change_taken_as_resolved": "0.2 eV"}}}, "limits": "The atoms are at rest and the interfaces abrupt. Each layer is taken as coherent and uniform, whether or not it could be grown so. This method's gaps are mostly too small, by up to about 0.3 eV in cubic III–V compounds, 0.5 in cubic II–VI ones and 0.9 in ZnO, so it can close a narrow gap that is really open. Against the centre of the top levels in cells of 256 atoms, in r²SCAN without spin–orbit coupling, an alloy's valence edge was mostly within 0.04 eV, but up to 0.12 too low in alloys of very unlike anions, whose highest, partly localised level lay up to 0.18 above it. The small cell also mixes the valleys, so the conduction edge can lie 0.3 eV above the cell's lowest level, and is then uncertain by about 0.1.", "definition": "A barrier is the step in energy that a carrier meets in passing from the first layer into the second, as the mean of the superlattice's two interfaces. For electrons it is the second layer's conduction edge less the first's, and for holes the first layer's valence edge less the second's.", "barriers_eV": {"HSE06": {"electrons": 0.463, "holes": -0.235}, "HSE06 with spin–orbit coupling": {"electrons": 0.463, "holes": -0.305}}, "alignment_as_calculated": "of type II, with electrons in the first layer and holes in the second, whose edges lie 0.30 eV apart", "first_layer": {"material": "Si0.625Ge0.375", "cell": "one special quasirandom structure of 32 atoms", "unstrained_a_by_Vegards_law_A": 5.514, "mean_strain_in_plane_percent": 2.47, "strain_along_growth_axis_percent": -2.09, "mean_tensile_stress_in_plane_GPa": 4.1, "mean_bond_lengths_A": {"Ge–Ge": 2.461, "Si–Ge": 2.419, "Si–Si": 2.384}, "band_gap_eV": {"HSE06": 0.614, "HSE06 with spin–orbit coupling": 0.602}, "HSE06_valleys_above_conduction_edge_eV": {"Δ": [0.44, 0.43, 0.0], "X": [0.53, 0.51, 0.18], "L": [0.66, 0.67, 0.66, 0.66], "Γ": [1.73]}, "splitting_of_top_two_valence_bands_from_its_parents_under_this_strain_eV": 0.281, "small_cells_own_highest_level_above_the_valence_edge_eV": -0.002, "structure_before_relaxing": {"cell_A": [[7.99, 0.0, 0.0], [0.0, 7.99, 0.0], [0.0, 0.0, 10.778]], "symbols": ["Si", "Si", "Si", "Si", "Si", "Si", "Si", "Ge", "Si", "Si", "Si", "Si", "Si", "Si", "Ge", "Ge", "Ge", "Si", "Si", "Si", "Ge", "Si", "Ge", "Ge", "Ge", "Ge", "Ge", "Si", "Ge", "Ge", "Si", "Si"], "positions_A": [[0.0, 0.0, 0.674], [1.998, 0.0, 2.021], [1.998, 1.998, 3.368], [0.0, 1.998, 4.716], [0.0, 0.0, 6.063], [1.998, 0.0, 7.41], [1.998, 1.998, 8.757], [0.0, 1.998, 10.105], [0.0, 3.995, 0.674], [1.998, 3.995, 2.021], [1.998, 5.993, 3.368], [0.0, 5.993, 4.716], [0.0, 3.995, 6.063], [1.998, 3.995, 7.41], [1.998, 5.993, 8.757], [0.0, 5.993, 10.105], [3.995, 0.0, 0.674], [5.993, 0.0, 2.021], [5.993, 1.998, 3.368], [3.995, 1.998, 4.716], [3.995, 0.0, 6.063], [5.993, 0.0, 7.41], [5.993, 1.998, 8.757], [3.995, 1.998, 10.105], [3.995, 3.995, 0.674], [5.993, 3.995, 2.021], [5.993, 5.993, 3.368], [3.995, 5.993, 4.716], [3.995, 3.995, 6.063], [5.993, 3.995, 7.41], [5.993, 5.993, 8.757], [3.995, 5.993, 10.105]]}, "structure_after_relaxing": {"cell_A": [[7.99, 0.0, 0.0], [0.0, 7.99, 0.0], [0.0, 0.0, 10.797]], "symbols": ["Si", "Si", "Si", "Si", "Si", "Si", "Si", "Ge", "Si", "Si", "Si", "Si", "Si", "Si", "Ge", "Ge", "Ge", "Si", "Si", "Si", "Ge", "Si", "Ge", "Ge", "Ge", "Ge", "Ge", "Si", "Ge", "Ge", "Si", "Si"], "positions_A": [[0.008, 0.004, 0.729], [1.972, -0.007, 2.062], [1.987, 1.993, 3.374], [0.004, 1.99, 4.73], [0.008, -0.002, 6.07], [1.971, 0.024, 7.406], [1.982, 1.993, 8.725], [0.039, 1.991, 10.151], [0.029, 3.993, 0.702], [1.972, 4.003, 2.059], [1.983, 5.997, 3.38], [0.038, 5.998, 4.751], [0.028, 3.995, 6.043], [1.971, 3.97, 7.405], [2.008, 5.997, 8.746], [-0.019, 6.001, 10.157], [3.988, -0.022, 0.706], [6.019, 0.025, 2.043], [6.003, 1.972, 3.4], [3.991, 1.988, 4.676], [3.986, 0.003, 6.061], [6.018, -0.029, 7.402], [6.009, 1.972, 8.751], [3.959, 1.99, 10.093], [3.966, 4.019, 0.676], [6.019, 3.968, 2.04], [6.008, 6.018, 3.408], [3.959, 6.0, 4.698], [3.964, 3.99, 6.032], [6.018, 4.026, 7.401], [5.982, 6.019, 8.773], [4.012, 6.002, 10.101]]}}, "second_layer": {"material": "Si0.0625Ge0.9375", "cell": "one special quasirandom structure of 32 atoms", "unstrained_a_by_Vegards_law_A": 5.637, "mean_strain_in_plane_percent": 0.23, "strain_along_growth_axis_percent": -0.19, "mean_tensile_stress_in_plane_GPa": 0.4, "mean_bond_lengths_A": {"Ge–Ge": 2.448, "Si–Ge": 2.409}, "band_gap_eV": {"HSE06": 0.842, "HSE06 with spin–orbit coupling": 0.76}, "HSE06_valleys_above_conduction_edge_eV": {"L": [0.0, 0.0, 0.0, 0.0], "Δ": [0.2, 0.2, 0.15], "Γ": [0.19], "X": [0.38, 0.34, 0.31]}, "splitting_of_top_two_valence_bands_from_its_parents_under_this_strain_eV": 0.021, "small_cells_own_highest_level_above_the_valence_edge_eV": 0.001, "structure_before_relaxing": {"cell_A": [[7.99, 0.0, 0.0], [0.0, 7.99, 0.0], [0.0, 0.0, 11.25]], "symbols": ["Ge", "Si", "Ge", "Ge", "Ge", "Ge", "Ge", "Ge", "Ge", "Ge", "Ge", "Ge", "Ge", "Ge", "Ge", "Ge", "Ge", "Ge", "Ge", "Ge", "Ge", "Ge", "Ge", "Si", "Ge", "Ge", "Ge", "Ge", "Ge", "Ge", "Ge", "Ge"], "positions_A": [[0.0, 0.0, 0.703], [1.998, 0.0, 2.109], [1.998, 1.998, 3.516], [0.0, 1.998, 4.922], [0.0, 0.0, 6.328], [1.998, 0.0, 7.734], [1.998, 1.998, 9.14], [0.0, 1.998, 10.547], [0.0, 3.995, 0.703], [1.998, 3.995, 2.109], [1.998, 5.993, 3.516], [0.0, 5.993, 4.922], [0.0, 3.995, 6.328], [1.998, 3.995, 7.734], [1.998, 5.993, 9.14], [0.0, 5.993, 10.547], [3.995, 0.0, 0.703], [5.993, 0.0, 2.109], [5.993, 1.998, 3.516], [3.995, 1.998, 4.922], [3.995, 0.0, 6.328], [5.993, 0.0, 7.734], [5.993, 1.998, 9.14], [3.995, 1.998, 10.547], [3.995, 3.995, 0.703], [5.993, 3.995, 2.109], [5.993, 5.993, 3.516], [3.995, 5.993, 4.922], [3.995, 3.995, 6.328], [5.993, 3.995, 7.734], [5.993, 5.993, 9.14], [3.995, 5.993, 10.547]]}, "structure_after_relaxing": {"cell_A": [[7.99, 0.0, 0.0], [0.0, 7.99, 0.0], [0.0, 0.0, 11.253]], "symbols": ["Ge", "Si", "Ge", "Ge", "Ge", "Ge", "Ge", "Ge", "Ge", "Ge", "Ge", "Ge", "Ge", "Ge", "Ge", "Ge", "Ge", "Ge", "Ge", "Ge", "Ge", "Ge", "Ge", "Si", "Ge", "Ge", "Ge", "Ge", "Ge", "Ge", "Ge", "Ge"], "positions_A": [[0.028, 0.001, 0.727], [2.002, 0.004, 2.103], [1.998, 1.969, 3.493], [0.005, 1.994, 4.917], [0.0, 0.005, 6.336], [2.002, 0.005, 7.743], [2.026, 1.998, 9.167], [0.004, 1.993, 10.556], [0.0, 3.995, 0.703], [2.002, 3.991, 2.103], [2.003, 6.021, 3.486], [0.005, 5.997, 4.917], [0.004, 3.991, 6.33], [2.002, 3.99, 7.743], [1.998, 5.993, 9.143], [0.004, 5.998, 10.556], [3.967, 0.028, 0.703], [5.988, 0.004, 2.104], [5.993, 1.997, 3.517], [3.99, 1.993, 4.917], [3.995, 0.0, 6.33], [5.989, 0.005, 7.743], [5.965, 1.993, 9.173], [3.991, 1.993, 10.557], [3.994, 3.968, 0.68], [5.988, 3.991, 2.104], [5.989, 5.993, 3.511], [3.991, 5.997, 4.917], [3.991, 3.995, 6.324], [5.988, 3.99, 7.743], [5.992, 5.997, 9.149], [3.991, 5.997, 10.556]]}}, "superlattice_before_relaxing": {"cell_A": [[7.99, 0.0, 0.0], [0.0, 7.99, 0.0], [0.0, 0.0, 33.075]], "symbols": ["Si", "Si", "Si", "Si", "Si", "Si", "Si", "Ge", "Si", "Si", "Si", "Si", "Si", "Si", "Ge", "Ge", "Ge", "Si", "Si", "Si", "Ge", "Si", "Ge", "Ge", "Ge", "Ge", "Ge", "Si", "Ge", "Ge", "Si", "Si", "Si", "Si", "Si", "Si", "Si", "Si", "Si", "Si", "Ge", "Si", "Si", "Si", "Ge", "Ge", "Ge", "Si", "Ge", "Si", "Ge", "Ge", "Ge", "Ge", "Ge", "Ge", "Ge", "Ge", "Ge", "Ge", "Ge", "Ge", "Ge", "Ge", "Ge", "Ge", "Ge", "Ge", "Ge", "Ge", "Ge", "Si", "Ge", "Ge", "Ge", "Ge", "Ge", "Ge", "Ge", "Ge", "Ge", "Si", "Ge", "Ge", "Ge", "Ge", "Ge", "Ge", "Ge", "Ge", "Ge", "Ge", "Ge", "Ge", "Ge", "Ge"], "positions_A": [[0.008, 0.004, 0.729], [1.972, 7.983, 2.062], [1.987, 1.993, 3.374], [0.004, 1.99, 4.73], [0.008, 7.988, 6.07], [1.971, 0.024, 7.406], [1.982, 1.993, 8.725], [0.039, 1.991, 10.151], [0.029, 3.993, 0.702], [1.972, 4.003, 2.059], [1.983, 5.997, 3.38], [0.038, 5.998, 4.751], [0.028, 3.995, 6.043], [1.971, 3.97, 7.405], [2.008, 5.997, 8.746], [7.971, 6.001, 10.157], [3.988, 7.968, 0.706], [6.019, 0.025, 2.043], [6.003, 1.972, 3.4], [3.991, 1.988, 4.676], [3.986, 0.003, 6.061], [6.018, 7.962, 7.402], [6.009, 1.972, 8.751], [3.959, 1.99, 10.093], [3.966, 4.019, 0.676], [6.019, 3.968, 2.04], [6.008, 6.018, 3.408], [3.959, 6.0, 4.698], [3.964, 3.99, 6.032], [6.018, 4.026, 7.401], [5.982, 6.019, 8.773], [4.012, 6.002, 10.101], [0.008, 0.004, 11.526], [1.972, 7.983, 12.859], [1.987, 1.993, 14.171], [0.004, 1.99, 15.527], [0.029, 3.993, 11.499], [1.972, 4.003, 12.856], [1.983, 5.997, 14.177], [0.038, 5.998, 15.548], [3.988, 7.968, 11.503], [6.019, 0.025, 12.84], [6.003, 1.972, 14.197], [3.991, 1.988, 15.473], [3.966, 4.019, 11.473], [6.019, 3.968, 12.837], [6.008, 6.018, 14.205], [3.959, 6.0, 15.495], [0.028, 0.001, 16.922], [2.002, 0.004, 18.298], [1.998, 1.969, 19.688], [0.005, 1.994, 21.112], [0.0, 0.005, 22.531], [2.002, 0.005, 23.939], [2.026, 1.998, 25.362], [0.004, 1.993, 26.752], [0.0, 3.995, 16.899], [2.002, 3.991, 18.299], [2.003, 6.021, 19.682], [0.005, 5.997, 21.112], [0.004, 3.991, 22.525], [2.002, 3.99, 23.938], [1.998, 5.993, 25.338], [0.004, 5.998, 26.752], [3.967, 0.028, 16.899], [5.988, 0.004, 18.299], [5.993, 1.997, 19.712], [3.99, 1.993, 21.112], [3.995, 0.0, 22.525], [5.989, 0.005, 23.939], [5.965, 1.993, 25.369], [3.991, 1.993, 26.752], [3.994, 3.968, 16.875], [5.988, 3.991, 18.299], [5.989, 5.993, 19.706], [3.991, 5.997, 21.112], [3.991, 3.995, 22.519], [5.988, 3.99, 23.938], [5.992, 5.997, 25.344], [3.991, 5.997, 26.751], [0.028, 0.001, 28.175], [2.002, 0.004, 29.551], [1.998, 1.969, 30.941], [0.005, 1.994, 32.365], [0.0, 3.995, 28.152], [2.002, 3.991, 29.552], [2.003, 6.021, 30.935], [0.005, 5.997, 32.365], [3.967, 0.028, 28.152], [5.988, 0.004, 29.552], [5.993, 1.997, 30.965], [3.99, 1.993, 32.365], [3.994, 3.968, 28.128], [5.988, 3.991, 29.552], [5.989, 5.993, 30.959], [3.991, 5.997, 32.365]]}, "superlattice_after_relaxing": {"cell_A": [[7.99, 0.0, 0.0], [0.0, 7.99, 0.0], [0.0, 0.0, 33.075]], "symbols": ["Si", "Si", "Si", "Si", "Si", "Si", "Si", "Ge", "Si", "Si", "Si", "Si", "Si", "Si", "Ge", "Ge", "Ge", "Si", "Si", "Si", "Ge", "Si", "Ge", "Ge", "Ge", "Ge", "Ge", "Si", "Ge", "Ge", "Si", "Si", "Si", "Si", "Si", "Si", "Si", "Si", "Si", "Si", "Ge", "Si", "Si", "Si", "Ge", "Ge", "Ge", "Si", "Ge", "Si", "Ge", "Ge", "Ge", "Ge", "Ge", "Ge", "Ge", "Ge", "Ge", "Ge", "Ge", "Ge", "Ge", "Ge", "Ge", "Ge", "Ge", "Ge", "Ge", "Ge", "Ge", "Si", "Ge", "Ge", "Ge", "Ge", "Ge", "Ge", "Ge", "Ge", "Ge", "Si", "Ge", "Ge", "Ge", "Ge", "Ge", "Ge", "Ge", "Ge", "Ge", "Ge", "Ge", "Ge", "Ge", "Ge"], "positions_A": [[0.004, 0.003, 0.705], [1.961, 7.992, 2.053], [1.98, 1.991, 3.378], [0.002, 1.989, 4.734], [0.007, 7.987, 6.07], [1.971, 0.024, 7.405], [1.981, 1.993, 8.725], [0.04, 1.99, 10.156], [0.037, 3.993, 0.674], [1.961, 3.994, 2.059], [1.979, 5.999, 3.369], [0.039, 5.998, 4.75], [0.029, 3.996, 6.043], [1.971, 3.97, 7.404], [2.008, 5.997, 8.748], [7.97, 6.002, 10.164], [3.991, 7.993, 0.724], [6.029, 0.023, 2.041], [6.01, 1.973, 3.394], [3.993, 1.988, 4.669], [3.986, 0.002, 6.056], [6.017, 7.96, 7.401], [6.01, 1.97, 8.752], [3.957, 1.989, 10.093], [3.957, 3.993, 0.69], [6.03, 3.97, 2.028], [6.011, 6.017, 3.405], [3.957, 5.999, 4.689], [3.963, 3.99, 6.028], [6.018, 4.027, 7.399], [5.983, 6.019, 8.775], [4.013, 6.002, 10.101], [0.009, 0.004, 11.536], [1.975, 7.981, 12.871], [1.995, 1.998, 14.172], [0.01, 1.988, 15.507], [0.027, 3.993, 11.509], [1.976, 4.006, 12.86], [1.991, 5.993, 14.193], [0.033, 6.001, 15.54], [3.986, 7.967, 11.505], [6.015, 0.026, 12.843], [5.995, 1.965, 14.209], [3.985, 1.988, 15.497], [3.967, 4.02, 11.475], [6.016, 3.968, 12.851], [6.0, 6.026, 14.214], [3.963, 6.001, 15.522], [0.038, 0.006, 16.898], [1.999, 0.007, 18.295], [1.998, 1.971, 19.681], [0.003, 1.994, 21.103], [-0.001, 0.006, 22.527], [2.003, 0.005, 23.936], [2.027, 1.998, 25.364], [0.003, 1.994, 26.754], [0.005, 3.989, 16.866], [2.0, 3.988, 18.284], [2.0, 6.019, 19.671], [0.005, 5.997, 21.106], [0.003, 3.99, 22.522], [2.003, 3.99, 23.936], [1.999, 5.993, 25.34], [0.003, 5.997, 26.753], [3.957, 0.007, 16.889], [5.99, 0.001, 18.277], [5.992, 1.997, 19.693], [3.992, 1.994, 21.102], [3.996, 0.0, 22.519], [5.988, 0.005, 23.937], [5.964, 1.993, 25.369], [3.992, 1.994, 26.758], [3.99, 3.988, 16.855], [5.99, 3.994, 18.275], [5.992, 5.993, 19.692], [3.991, 5.997, 21.1], [3.992, 3.995, 22.513], [5.988, 3.991, 23.937], [5.991, 5.997, 25.345], [3.993, 5.997, 26.758], [0.026, 0.0, 28.178], [1.999, 0.004, 29.553], [1.99, 1.964, 30.946], [0.016, 1.989, 32.4], [0.0, 3.996, 28.158], [2.0, 3.991, 29.563], [1.995, 6.027, 30.943], [0.011, 6.001, 32.398], [3.97, 0.029, 28.161], [5.992, 0.006, 29.567], [6.001, 1.997, 30.99], [3.98, 1.988, 32.365], [3.995, 3.967, 28.139], [5.991, 3.99, 29.567], [5.997, 5.994, 30.978], [3.986, 6.003, 32.369]]}, "run_times": ["r²SCAN+rVV10 relaxation of a strained layer in VASP, 2 runs (32 atoms): 1,120 to 2,108 s each on 16 vCPUs (Intel Xeon).", "r²SCAN and HSE06 levels of a strained layer in VASP, 2 runs (32 atoms): 1,381 to 4,046 s each on 16 vCPUs (AMD EPYC).", "r²SCAN levels of a strained layer, without and with spin–orbit coupling, in VASP, 2 runs (32 atoms): 457 to 776 s each on 16 vCPUs (Intel Xeon).", "r²SCAN relaxation of the superlattice in VASP (96 atoms): 719 s on 60 vCPUs (AMD EPYC)."]}